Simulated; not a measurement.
{"formula": "LaMgPt2Al", "space_group": "I-4m2", "property": "electric field gradients and quadrupole couplings", "method": {"name": "r²SCAN", "program": "dft", "known_error": "These runs use's own PAW data, which differ from the ground state's."}, "notes": ["The gradients are for atoms at rest. Vzz is the tensor's principal value of largest size. A coupling is the size of eQVzz/h, for the isotope's tabulated quadrupole moment Q (Stone, IAEA, INDC(NDS)-0833, 2021).", "Spin–orbit coupling is left out, which can move the gradients at and beside Pt. In our tests it moved some heavy elements' by next to nothing, and Bi's in Bi₂Se₃ by over half.", "We haven't compared a gradient at Pt with measurement, so the known error doesn't cover it."], "caution": "Some of these results are doubtful; see the notes after them.", "structure": {"cell": {"a": 4.143, "c": 11.843}, "sites": [["La", "2a", 0, 0, 0], ["Mg", "2c", 0, 0.5, 0.25], ["Pt", "4e", 0, 0, 0.383], ["Al", "2d", 0, 0.5, 0.75]], "relaxed_in": "r²SCAN", "starting_structure": "a calculated one from the Open Quantum Materials Database"}, "values": {"sites": {"La": {"Vzz_1e21_V_per_m2": 10.0, "asymmetry": 0.0, "isotope": "139La", "quadrupole_coupling_size_MHz": 49.9, "highest_NQR_line_MHz": 10.7}, "Mg": {"Vzz_1e21_V_per_m2": 0.34, "asymmetry": 0.0, "isotope": "25Mg", "quadrupole_coupling_size_MHz": 1.65, "highest_NQR_line_MHz": 0.496}, "Pt": {"Vzz_1e21_V_per_m2": -21.2, "asymmetry": 0.97}, "Al": {"Vzz_1e21_V_per_m2": -0.55, "asymmetry": 0.0, "isotope": "27Al", "quadrupole_coupling_size_MHz": 1.94, "highest_NQR_line_MHz": 0.582}}}, "ground_state": {"method": "r²SCAN", "program": "dft", "energy_above_hull_meV_per_atom": 15, "magnetic_order": "none"}, "notes_on_the_results": {"notes": ["By Löwdin's projections in the DFT code, Pt's d orbitals hold 9.17 electrons, and dxy + dx²−y² − (dxz + dyz)/2 − dz² is +0.03, with z along the axis of Vzz. These counts move charge from anions to cations, so they compare only between sites with like neighbours, and to about 0.03 electron. A positive imbalance makes Vzz more positive, but uneven p orbitals, which aren't counted, often outweigh it.", "The gradient at Pt is what is left of large parts that cancel.", "At La, Mg and Al, a coarser mesh of k-points may change the gradient by up to a quarter, or by 0.04 × 10²¹ V/m² where it is small.", "Where the asymmetry is near 1, Vzz's sign and axis say little."]}, "run_times": {"this_property": ["r²SCAN single point with electric field gradients (5 atoms, 4,000 k-points): 86 s on 4 vCPUs (Intel Xeon).", "r²SCAN single point with electric field gradients on a coarser k-mesh as a check (5 atoms, 1,944 k-points): 37 s on 4 vCPUs (Intel Xeon).", "r²SCAN single point (5 atoms, 864 k-points): 14 s on 4 vCPUs (AMD EPYC).", "Together these used 9.1 vCPU-minutes."]}}